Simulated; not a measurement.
{"formula": "La3IrSn", "space_group": "Pnma", "property": "Mössbauer parameters", "of": {"nucleus": "193Ir"}, "method": {"name": "r²SCAN", "program": "dft", "known_error": "These runs use's own PAW data, which differ from the ground state's."}, "notes": ["Spin–orbit coupling is left out, which can move the gradients at and beside Ir and Sn. In our tests it moved some heavy elements' by next to nothing, and Bi's in Bi₂Se₃ by over half."], "structure": {"cell": {"a": 8.599, "b": 4.689, "c": 15.384}, "sites": [["La", "4c", 0.0232, 0.25, 0.1068], ["La", "4c", 0.1464, 0.25, 0.5076], ["La", "4c", 0.3135, 0.25, 0.7877], ["Ir", "4c", 0.1736, 0.25, 0.9419], ["Sn", "4c", 0.4062, 0.25, 0.1747]], "relaxed_in": "r²SCAN", "starting_structure": "a calculated one from the Alexandria database"}, "values": {"sites": {"Ir": {"isomer_shift_mm_per_s": 3.49, "quadrupole_splitting_mm_per_s": 4.74, "Vzz_1e21_V_per_m2": 30.5, "asymmetry": 0.21, "Vzz_axis": "towards a neighbouring La"}}}, "ground_state": {"method": "r²SCAN", "program": "dft", "energy_above_hull_meV_per_atom": 0, "magnetic_order": "none"}, "notes_on_the_results": {"notes": ["The parameters are for atoms at rest. Velocities are for the γ ray of 73 keV. The splitting has the sign of eQVzz, for the ground level's tabulated quadrupole moment Q of +751 mb (Stone, IAEA, INDC(NDS)-0833, 2021).", "By Löwdin's projections in the DFT code, Ir's d orbitals hold 8.07 electrons, and dxy + dx²−y² − (dxz + dyz)/2 − dz² is +0.08, with z along the axis of Vzz. These counts move charge from anions to cations, so they compare only between sites with like neighbours, and to about 0.03 electron. A positive imbalance makes Vzz more positive, but uneven p orbitals, which aren't counted, often outweigh it.", "The isomer shift is against Ir metal, from the density at the nucleus by a straight line that is fitted to the measured shifts of 7 sites. So few sites make the known error itself unsure, and five of them are complex ions, which we calculated in salts of our own choice."]}, "run_times": {"this_property": ["r²SCAN single point with electric field gradients (20 atoms, 300 k-points): 4.3 min on 4 vCPUs (Intel Xeon).", "r²SCAN single point with electric field gradients on a coarser k-mesh as a check (20 atoms, 162 k-points): 4.0 min on 4 vCPUs (Intel Xeon).", "r²SCAN single point (20 atoms, 162 k-points): 70 s on 16 vCPUs (Intel Xeon).", "Together these used 52 vCPU-minutes."]}}